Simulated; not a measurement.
{"formula": "K2Mg5Pb3", "space_group": "I4/mmm", "property": "relaxed structure and formation energy", "method": {"name": "r²SCAN", "program": "our DFT code", "known_error": "On alloys and other crystals with few anions or none in our tests, it missed measured formation enthalpies by 0.05 eV per atom and volumes by 1.5% on average. Its competing phases and elements may have used any of our builds. Put on one zero, their energies agreed within 0.13 meV per atom in nine of ten, but about one magnetic run in fifty ended in another state."}, "notes": ["A learned potential took the relaxation's first steps, and DFT finished it. No distortion of lower symmetry was looked for, except any that an order of spins or orbitals brings, so the crystal may be unstable against one.", "The hull is built from a list of measured and predicted phases of these elements, in the same method. Most of those were relaxed by a learned potential and then loosely by DFT, which in a few left the potential's cell as it was.", "Without spin–orbit coupling, which lowers free atoms of Tl, Pb, Bi and Po, the cohesive energy is too high.", "The states at the Fermi level are averaged over about 0.1 eV.", "A label such as Mg1 counts that element's sites, in the structure's order.", "The formation energy is relative to bcc K, hcp Mg and fcc Pb.", "Our list of phases has no other structure of this formula, so none was compared."], "values": {"formation_energy_eV_per_atom": -0.232, "energy_above_hull_meV_per_atom": 0, "cohesive_energy_eV_per_atom": 2.1, "band_gap_eV": 0.0, "states_at_fermi_level_per_eV_per_atom": 0.34, "unenhanced_sommerfeld_coefficient_mJ_per_K2_per_mol_of_atoms": 0.8, "density_g_per_cm3": 4.57, "volume_Å3_per_atom": 29.84, "magnetic_order": "none", "formation_energy_with_spin_orbit_eV_per_atom": -0.251, "band_gap_with_spin_orbit_eV": 0.0, "states_at_fermi_level_with_spin_orbit_per_eV_per_atom": 0.16, "dimensions_of_bonding": 3, "is_polar": false, "nearest_neighbours_Å": {"Mg–Pb": 2.93, "Mg–Mg": 3.14, "K–Pb": 3.76}, "neighbours": {"K": "5 Pb (4 at 3.76 and 1 at 3.78 Å), 4 Mg at 3.77 Å and 4 K at 4.32 Å", "Mg1": "8 Mg at 3.14 Å and 6 Pb (2 at 3.44 and 4 at 3.53 Å)", "Mg2": "4 Pb (2 at 2.93 and 2 at 3.14 Å), 6 Mg (2 at 3.14 and 4 at 3.53 Å) and 2 K at 3.77 Å", "Pb1": "12 Mg (8 at 3.14 and 4 at 3.53 Å) [distorted cuboctahedron]", "Pb2": "5 Mg (4 at 2.93 and 1 at 3.44 Å) and 5 K (4 at 3.76 and 1 at 3.78 Å)"}, "lowest_mixture_of_other_formulas": [{"formula": "KMg3Pb2", "space_group": "Immm", "share_of_atoms": 0.6, "formation_energy_eV_per_atom": -0.231, "structure_is_by_analogy": true}, {"formula": "KMg2Pb", "space_group": "Cmcm", "share_of_atoms": 0.4, "formation_energy_eV_per_atom": -0.209, "structure_is_by_analogy": true}], "energy_above_that_mixture_meV_per_atom": -9}, "structure": {"cell": {"a": 4.996, "c": 23.908}, "sites": [["K", "4e", 0, 0, 0.3021], ["Mg", "2a", 0, 0, 0], ["Mg", "8g", 0, 0.5, 0.0797], ["Pb", "2b", 0, 0, 0.5], ["Pb", "4e", 0, 0, 0.1439]], "relaxed_in": "r²SCAN", "before_relaxation": {"source": "a calculated one, made by putting other elements into a structure from the Materials Project or the Crystallography Open Database and relaxing it with the learned potential PET-OMat", "space_group": "I4/mmm", "cell": {"a": 5.165, "c": 23.296}, "sites": [["K", "4e", 0, 0, 0.3056], ["Mg", "2a", 0, 0, 0], ["Mg", "8g", 0, 0.5, 0.0755], ["Pb", "2b", 0, 0, 0.5], ["Pb", "4e", 0, 0, 0.1413]]}}, "notes_on_the_results": {"notes": ["The values with spin–orbit coupling rest on a further run, with no atom moved. All the others leave it out. In our tests on six compounds, our DFT code and VASP differed by 0.01 eV per atom on average in the coupling's effect on the formation energy. The coupling's change in the states at the Fermi level is only rough, above all near a band's edge, since its tetrahedra aren't corrected for the bands' curvature. The states vary steeply with energy near the Fermi level, so their average can be far from the density at that level itself.", "The relaxed crystal is itself among the listed phases, one built by analogy with a form of K₂Mg₅Sn₃.", "No moments survive from a start with parallel spins."]}, "run_times": {"relaxation_and_ground_state": ["Our DFT code, r²SCAN single point, 4 runs (10 atoms): from 5 s (100 k-points, light settings) to 18 s (49 k-points, spin-polarised) on 4 vCPUs (Intel Xeon), summing to 47 s.", "Our DFT code, r²SCAN relaxation (10 atoms, 128 k-points, 5 steps): 23 s on 16 vCPUs (Intel Xeon).", "Our DFT code, r²SCAN single point with band energies (10 atoms, 144 k-points, bands at 87 k-points): 5 s on 16 vCPUs (AMD EPYC).", "Our DFT code, r²SCAN single point with density of states (10 atoms, 64 k-points, 512-point k-mesh for the density of states): 12 s on 4 vCPUs (Intel Xeon).", "Our DFT code, r²SCAN+SOC single point with density of states (10 atoms, 64 k-points, 512-point k-mesh for the density of states): 20 s on 16 vCPUs (Intel Xeon).", "Together these used 17 vCPU-minutes."]}}